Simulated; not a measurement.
{"formula": "AuAsF6", "space_group": "C2/c", "property": "relaxed structure and formation energy", "method": {"name": "r²SCAN", "program": "our DFT code", "known_error": "On layered and molecular crystals in our tests, it missed measured formation enthalpies by 0.09 eV per atom on average, and without dispersion forces made volumes 4% too large. Its competing phases and elements may have used any of our builds. Put on one zero, their energies agreed within 0.13 meV per atom in nine of ten, but about one magnetic run in fifty ended in another state."}, "notes": ["The values with spin–orbit coupling rest on a further run, with no atom moved. All the others leave it out. In our tests on six compounds, our DFT code and VASP differed by 0.01 eV per atom on average in the coupling's effect on the formation energy.", "The hull is built from a list of measured and predicted phases of these elements, in the same method. Most of those were relaxed by a learned potential and then loosely by DFT, which in a few left the potential's cell as it was.", "In our tests the cohesive energies of 22 transition metals missed by 0.4 eV per atom on average, and a compound carries its elements' errors in proportion.", "A label such as F1 counts that element's sites, in the structure's order.", "The formation energy is relative to fcc Au, black As (not its usual form) and F₂ molecules.", "In our tests on compounds of Rh, Ir, Pd, Pt or Au with oxygen or a halogen, the gap in r²SCAN was typically 30 to 50% narrower than HSE06's, which may itself be too wide.", "With spin–orbit coupling a gap in r²SCAN is usually too narrow, so it needn't be nearer the real one than the gap without."], "caution": "Some of these results are doubtful; see the notes after them.", "structure": {"cell": {"a": 9.859, "b": 4.762, "c": 10.036, "beta": 84.1}, "sites": [["Au", "4e", 0, 0.0142, 0.25], ["As", "4c", 0.25, 0.25, 0], ["F", "8f", 0.1285, 0.4277, 0.9226], ["F", "8f", 0.2149, 0.4535, 0.141], ["F", "8f", 0.1227, 0.0015, 0.564]], "relaxed_in": "r²SCAN", "before_relaxation": {"source": "a calculated one from the Alexandria database", "space_group": "C2/c", "cell": {"a": 9.429, "b": 5.948, "c": 9.362, "beta": 92.48}, "sites": [["Au", "4e", 0, 0.1151, 0.25], ["As", "4c", 0.25, 0.25, 0], ["F", "8f", 0.1209, 0.2509, 0.857], ["F", "8f", 0.1301, 0.3966, 0.1097], ["F", "8f", 0.1816, 0.0104, 0.5613]]}}, "values": {"formation_energy_eV_per_atom": -1.82, "energy_above_hull_meV_per_atom": 52, "cohesive_energy_eV_per_atom": 3.27, "band_gap_eV": 2.16, "gap_is_direct": false, "least_direct_gap_eV": 2.31, "density_g_per_cm3": 5.47, "volume_Å3_per_atom": 14.65, "magnetic_order": "none", "formation_energy_with_spin_orbit_eV_per_atom": -1.805, "band_gap_with_spin_orbit_eV": 1.9, "least_direct_gap_with_spin_orbit_eV": 2.06, "dimensions_of_bonding": 1, "is_polar": false, "nearest_neighbours_Å": {"As–F": 1.72, "Au–F": 2.12}, "neighbours": {"Au": "2 F at 2.12 Å (176° apart) [6 more F at 3.08 to 3.13 Å]", "As": "6 F (4 at 1.72 and 2 at 1.80 Å) [AsF₆ octahedron]", "F1": "1 As at 1.72 Å", "F2": "1 As at 1.72 Å", "F3": "1 As at 1.80 Å and 1 Au at 2.12 Å (As–F–Au 127°)"}, "lowest_mixture_of_other_formulas": [{"formula": "Au(AsF6)2", "space_group": "P-1", "share_of_atoms": 0.938, "formation_energy_eV_per_atom": -1.997, "structure_is_by_analogy": true}, {"formula": "Au", "share_of_atoms": 0.062}], "energy_above_that_mixture_meV_per_atom": 52}, "notes_on_the_results": {"notes": ["DFT reaches this structure both by itself and after a learned potential has taken the relaxation's first steps. No distortion of lower symmetry was looked for, except any that an order of spins or orbitals brings, so the crystal may be unstable against one.", "In a separate calculation of its elastic constants at 0 K, a strain lowered the structure's energy, so it came out mechanically unstable. These values are for it undistorted.", "The crystal's relaxation moved far from the starting structure.", "The strongest bonds, judged by their lengths, form chains, and the shortest contact between those is F–F at 2.85 Å.", "Another structure of this formula, one built by analogy with a form of AgAsF₆, in space group Fm-3m, lies 46 meV per atom above the crystal.", "No moments survive from a start with parallel spins.", "The band gap is indirect, from a point near k = (0, 0.47, 0) to Γ. The least direct gap lies at Γ. Here k is in the reciprocal axes of the conventional cell."]}, "run_times": {"relaxation_and_ground_state": ["The learned potential PET-MAD, first guess at the structure, which DFT may not use (16 atoms): 17 s on 4 vCPUs (AMD EPYC).", "Our DFT code, r²SCAN single point, 3 runs (16 atoms): from 7 s (24 k-points) to 16 s (32 k-points, spin-polarised) on 4 vCPUs (AMD EPYC), summing to 39 s.", "Our DFT code, r²SCAN relaxation, 3 runs (16 atoms): from 6 s (50 k-points, 2 steps) to 25 s (50 k-points, 19 steps) on 16 vCPUs (AMD EPYC), summing to 41 s.", "Our DFT code, r²SCAN relaxation, 2 runs (16 atoms): 14 s (24 k-points, 6 steps) and 46 s (30 k-points, 18 steps) on 4 vCPUs (AMD EPYC).", "Our DFT code, r²SCAN single point with band energies (16 atoms, 50 k-points, bands at 73 k-points): 9 s on 16 vCPUs (AMD EPYC).", "Our DFT code, r²SCAN single point with band energies, 2 runs (16 atoms, 50 k-points): 12 s (bands at 13 k-points) and 13 s (bands at 15 k-points) on 4 vCPUs (AMD EPYC).", "Our DFT code, r²SCAN+SOC single point with band energies, 2 runs (16 atoms, 24 k-points): 14 s (bands at 13 k-points) and 14 s (with a search for the band edges over many further k-points) on 16 vCPUs (AMD EPYC).", "Together these used 30 vCPU-minutes."]}}